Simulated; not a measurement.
{"formula": "C6H24B2CrN2", "space_group": "C2/c", "property": "band gap", "method": {"name": "HSE06, without phonons or spin–orbit coupling", "program": "dft", "known_error": "In our tests on 44 magnetic insulators of 3d metals, HSE06 missed the measured gap, mostly an edge of absorption, by 0.7 eV on average, and was usually too wide."}, "notes": ["HSE06's band edges were sought on its k-mesh, at points where the ground state's bands lie at or near their edges, and where its own levels pointed to a narrower gap. So a place that symmetry doesn't fix is usually taken from those bands, and is only rough.", "HSE06 can open a false gap in a magnetic chalcogenide, pnictide or intermetallic compound of V, Cr, Fe, Co or Ni that is really a metal, or make a real gap far too wide: in one of our tests three times the measured one.", "Excitations within a partly filled d shell can absorb light far below this gap.", "Coordinates of k are in the reciprocal axes of the conventional cell.", "The remaining notes are on the crystal's structure and ground state.", "r²SCAN+rVV10 can choose the wrong magnetic order, or give one to a crystal that really has none."], "values": {"band_gap_eV": 4.47, "gap_type": "direct", "valence_top_at": "near k = (0.64, 0, −0.46)", "conduction_bottom_at": "near k = (0.64, 0, −0.46)", "least_direct_gap_eV": 4.47}, "structure": {"cell": {"a": 8.369, "b": 15.641, "c": 9.366, "beta": 115.78}, "sites": [["N", "8f", 0.1865, 0.1259, 0.2867], ["H", "8f", 0.0578, 0.3302, 0.5538], ["H", "8f", 0.0763, 0.4422, 0.5897], ["H", "8f", 0.1085, 0.2009, 0.43], ["H", "8f", 0.1024, 0.0393, 0.6179], ["H", "8f", 0.1035, 0.1443, 0.039], ["H", "8f", 0.1491, 0.1547, 0.7185], ["H", "8f", 0.1625, 0.2612, 0.2968], ["H", "8f", 0.148, 0.4297, 0.2365], ["H", "8f", 0.1663, 0.6038, 0.9673], ["H", "8f", 0.1838, 0.946, 0.3565], ["H", "8f", 0.1915, 0.3059, 0.8346], ["H", "8f", 0.2052, 0.4191, 0.8635], ["Cr", "4e", 0, 0.0251, 0.25], ["B", "8f", 0.1985, 0.081, 0.7372], ["C", "8f", 0.0963, 0.2031, 0.3091], ["C", "8f", 0.143, 0.3864, 0.5718], ["C", "8f", 0.2251, 0.1373, 0.1479]], "relaxed_in": "r²SCAN+rVV10", "starting_structure": "a measured one from the Crystallography Open Database"}, "ground_state": {"method": "r²SCAN+rVV10", "program": "dft", "energy_above_hull_meV_per_atom": 243, "band_gap_eV": 2.44, "magnetic_order": "antiferromagnetic"}, "notes_on_the_results": {"notes": ["The valence bands are as high at the zone-boundary point k = (0, 1, 0.5), to within 0.01 eV.", "The remaining notes are on the crystal's structure and ground state.", "Its volume ends 6% smaller than in the measured structure from which it began. The calculation leaves out thermal and zero-point expansion."]}, "run_times": {"this_property": ["HSE06 single point with band energies (70 atoms, 20 k-points, bands at 6 k-points, spin-polarised): 75 s on 32 vCPUs (AMD EPYC)."]}}